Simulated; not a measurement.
{"material": "amorphous SiO₂/largely crystalline HfO₂ with an oxide layer of 50% Cs and 50% Hg", "family": "dipole layers between amorphous silica and largely crystalline hafnia", "design": {"dopant": "Hg", "codopant": "Cs", "share": 50}, "added_cations_1e14_per_cm2": {"Cs": 3.63, "Hg": 3.63}, "method": "Learned potentials made this structure. NEP89 quenched the two films, and PET-MAD relaxed them, and then, with every mass set to 25 u, melted the middle of the stack at 5000 K, held it at 3200 K for 4.5 ps, cooled it to 1400 K in 9 ps and then to 100 K, and relaxed it. r²SCAN at 500 eV (PAW, Γ point, dipole correction) then relaxed it for up to 12 steps, towards 0.12 eV/Å. Atoms tagged 0 stayed where the potentials put them, and those tagged 2 moved as one body. The undoped stacks' and crystalline oxides' values were calculated beforehand in the DFT code, with the same PAW files. A threshold shift is the vacuum step of a blank, which is the same stack with a layer of HfO₂, less this stack's.", "check_against_measurements": "This method missed its check: for six elements, differences between mean shifts were 0.32 V off, where 0.25 was allowed and predicting no change gives 0.44. That supports a large change's direction, and not its size. The other quantities are unchecked. No measured shift was compared for Cs. No measured shift was compared for Hg.", "limits": "There is no silicon channel, gate metal or fixed charge, and the layer was put at the interface by hand. The potentials have no explicit long-range electrostatics. PET-MAD's energies favour large dipoles more than r²SCAN's do, so it probably exaggerates differences between layers. The slab's free faces can set its gap. The melt's height is fixed by an assumed volume for each oxide, which the added thickness mostly repeats.", "note": "This is one small glass. Its step scatters from glass to glass by 0.6 to 1.2 V, depending on the layer, so only the mean of many is a prediction. A state's shares are as the DFT code divides it among the atoms, and another division would give other shares.", "zero_of_the_shifts": "The blank only adds HfO₂ to HfO₂, which should shift nothing, yet its vacuum step lies 0.26 ± 0.05 V from that of the stack with no layer, for an unknown cause. So the zero of these shifts is unsure by about that much, and those from the blank were mostly more negative than the measured ones.", "threshold_shift_of_all_cells_V": {"mean": -1.656, "standard_error": 0.107, "cells": 99, "mean_from_the_stack_with_no_layer": -1.392}, "r2SCAN": {"vacuum_step_hafnia_less_silica_eV": 0.451, "slab_gap_eV": 2.409, "highest_filled_state_shares": {"Si": 0.01, "O": 0.67, "Hf": 0.02, "Hg": 0.3, "Cs": 0.01}, "lowest_empty_state_shares": {"Si": 0.0, "O": 0.84, "Hf": 0.1, "Hg": 0.02, "Cs": 0.04}, "threshold_shift_V": -2.056, "largest_force_left_eV_per_angstrom": 2.118, "dopants": {"Cs": {"effective_coordination_number": 5.55, "oxygen_bond_angstrom": 3.043, "share_of_its_oxygens_on_Si": 0.48, "share_of_its_oxygens_on_Hf": 0.52}, "Hg": {"effective_coordination_number": 2.47, "oxygen_bond_angstrom": 2.173, "share_of_its_oxygens_on_Si": 0.43, "share_of_its_oxygens_on_Hf": 0.57}}, "Si_O_Si_bridges": 46, "oxygens_on_one_Si": 4, "O_O_bonds": 1}, "structure_from_the_learned_potentials": {"cell_angstrom": [10.5, 10.5, 30.0], "elements": "Si Si O O Si O O Si O Si Si Si O O O O Si Si O O O O Si O O O O O Si O Si O O O O O Si O Si O Si O O O O O O O O O Si O Si Si Si Si O Si O O O O O Si Si O O O O O O Si O Hf O Hf O O O O O O O O O Hf O Hf Hf O O O O O O Hf Hf O Hf Hf O O O O O O Hf Hf O Hf Hf Hf O O Hf O Hf O O Hf O Hf O O Hf Hf O Hf O O O O O O Hf O O O O Hf O Hf O O Hg Hg Cs O Cs Hg O O O Hg O O Cs Cs", "tags": "01100001000110100010110101011010010101101011100000010111000111101101010122212111112121121221121211112112222111212221222222221211222111221122111111111111111111", "positions_angstrom": [[4.136, 7.156, 6.415], [7.237, 10.058, 11.859], [7.741, 3.171, 11.51], [8.192, 3.64, 8.734], [0.783, 10.255, 6.067], [3.46, 0.611, 9.099], [5.888, 6.121, 8.634], [4.107, 6.448, 11.78], [10.328, 5.417, 8.012], [1.398, 2.364, 6.561], [1.23, 7.497, 5.986], [6.887, 7.211, 12.702], [8.376, 9.466, 10.858], [1.045, 3.868, 6.137], [2.544, 2.932, 10.097], [9.166, 0.664, 8.932], [3.33, 0.616, 7.492], [4.938, 7.411, 9.031], [5.42, 6.495, 12.718], [4.761, 0.127, 6.953], [5.711, 2.067, 12.869], [7.852, 6.657, 13.813], [5.347, 4.935, 7.612], [2.183, 7.356, 20.995], [4.253, 4.158, 8.521], [6.71, 8.881, 12.831], [7.31, 9.97, 7.168], [1.044, 6.344, 10.126], [8.715, 7.895, 10.645], [4.71, 5.647, 6.296], [8.739, 3.674, 10.309], [0.608, 2.029, 7.942], [0.932, 1.259, 5.432], [1.11, 0.724, 10.212], [3.703, 7.352, 7.974], [3.915, 4.959, 11.121], [5.804, 9.42, 7.236], [5.08, 2.658, 10.428], [0.046, 6.02, 11.411], [8.168, 1.87, 6.787], [10.464, 1.519, 9.335], [9.794, 10.191, 6.664], [7.977, 0.779, 12.654], [5.98, 0.221, 11.056], [2.833, 6.947, 12.613], [0.265, 6.257, 5.543], [1.03, 7.616, 7.616], [5.348, 8.243, 6.168], [2.071, 10.156, 7.086], [5.714, 8.797, 8.74], [7.937, 3.423, 7.16], [10.012, 2.671, 10.342], [8.584, 0.428, 7.41], [2.623, 1.319, 10.272], [3.953, 3.769, 10.049], [1.736, 6.356, 13.743], [6.418, 3.913, 6.983], [10.377, 4.962, 6.45], [2.784, 7.264, 5.558], [4.364, 7.444, 10.52], [9.893, 7.496, 11.708], [9.352, 5.09, 10.793], [7.784, 2.845, 14.303], [0.256, 6.779, 8.781], [5.056, 1.463, 11.518], [7.39, 7.084, 11.104], [2.973, 2.084, 6.862], [9.384, 7.606, 9.189], [0.846, 8.879, 5.216], [0.735, 5.44, 12.718], [8.918, 4.305, 6.205], [7.359, 2.305, 12.869], [3.572, 0.333, 24.72], [10.192, 7.33, 23.256], [6.058, 2.081, 22.956], [8.55, 5.555, 20.612], [6.055, 5.58, 22.964], [2.224, 3.827, 20.67], [7.444, 7.344, 20.849], [0.818, 3.742, 17.316], [1.898, 9.069, 19.088], [6.213, 0.303, 17.148], [0.806, 9.079, 22.964], [7.16, 5.577, 19.079], [0.804, 5.581, 22.97], [0.723, 7.342, 19.594], [1.954, 1.88, 19.044], [2.279, 2.081, 24.348], [5.999, 0.364, 19.328], [8.82, 3.829, 24.725], [8.781, 2.086, 22.761], [7.434, 0.333, 20.843], [9.951, 0.305, 21.156], [3.534, 2.088, 22.764], [7.192, 9.092, 19.052], [10.191, 3.83, 23.253], [3.314, 2.07, 20.579], [9.938, 9.081, 19.153], [0.709, 3.832, 19.178], [8.558, 2.115, 20.621], [6.056, 9.08, 22.961], [2.386, 5.499, 14.868], [9.913, 3.844, 21.096], [3.532, 9.078, 22.768], [3.57, 3.83, 24.723], [8.778, 5.58, 22.768], [2.278, 5.579, 24.353], [3.341, 9.088, 20.629], [4.714, 3.83, 21.071], [8.534, 9.092, 20.618], [2.277, 9.079, 24.352], [0.735, 0.323, 19.574], [8.82, 0.333, 24.715], [8.819, 7.33, 24.726], [7.526, 9.079, 24.349], [9.949, 7.34, 21.161], [10.194, 0.331, 23.248], [6.379, 3.829, 24.774], [3.529, 5.58, 22.766], [7.528, 2.081, 24.345], [3.569, 7.33, 24.721], [4.944, 0.331, 23.25], [6.381, 0.332, 24.774], [1.129, 3.829, 24.78], [3.309, 5.581, 20.573], [7.526, 5.579, 24.351], [4.714, 7.342, 21.076], [5.989, 3.8, 19.346], [1.131, 0.331, 24.774], [1.129, 7.332, 24.784], [6.378, 7.331, 24.777], [9.959, 2.001, 19.195], [4.714, 0.33, 21.078], [4.683, 2.069, 19.105], [4.941, 3.83, 23.249], [8.78, 9.076, 22.766], [6.054, 3.668, 17.126], [5.998, 7.524, 17.182], [0.806, 2.082, 22.961], [4.941, 7.328, 23.25], [7.406, 3.835, 20.861], [5.984, 7.355, 19.363], [4.668, 5.597, 19.089], [1.924, 5.775, 19.048], [6.908, 1.831, 15.985], [9.354, 8.079, 15.046], [3.165, 7.921, 16.567], [0.882, 7.65, 14.253], [9.558, 4.749, 15.627], [7.582, 9.138, 16.615], [7.187, 2.096, 19.083], [9.93, 5.663, 19.146], [2.17, 0.3, 20.998], [6.118, 5.604, 16.642], [4.676, 9.1, 19.125], [3.466, 0.999, 11.644], [3.212, 3.035, 16.263], [0.664, 10.205, 12.992]]}, "structure_after_r2SCAN": {"cell_angstrom": [10.5, 10.5, 30.0], "elements": "Si Si O O Si O O Si O Si Si Si O O O O Si Si O O O O Si O O O O O Si O Si O O O O O Si O Si O Si O O O O O O O O O Si O Si Si Si Si O Si O O O O O Si Si O O O O O O Si O Hf O Hf O O O O O O O O O Hf O Hf Hf O O O O O O Hf Hf O Hf Hf O O O O O O Hf Hf O Hf Hf Hf O O Hf O Hf O O Hf O Hf O O Hf Hf O Hf O O O O O O Hf O O O O Hf O Hf O O Hg Hg Cs O Cs Hg O O O Hg O O Cs Cs", "tags": "01100001000110100010110101011010010101101011100000010111000111101101010122212111112121121221121211112112222111212221222222221211222111221122111111111111111111", "positions_angstrom": [[4.136, 7.156, 6.415], [7.296, 10.016, 11.948], [7.74, 3.109, 11.371], [8.192, 3.64, 8.734], [0.783, 10.255, 6.067], [3.46, 0.611, 9.099], [5.888, 6.121, 8.634], [4.165, 6.389, 11.771], [10.328, 5.417, 8.012], [1.398, 2.364, 6.561], [1.23, 7.497, 5.986], [6.914, 7.155, 12.788], [8.43, 9.409, 10.95], [1.045, 3.868, 6.137], [2.583, 2.934, 10.122], [9.166, 0.664, 8.932], [3.33, 0.616, 7.492], [4.938, 7.411, 9.031], [5.412, 6.509, 12.771], [4.761, 0.127, 6.953], [5.787, 2.112, 12.827], [7.782, 6.521, 13.937], [5.347, 4.935, 7.612], [2.48, 7.558, 20.297], [4.253, 4.158, 8.521], [6.775, 8.826, 12.908], [7.31, 9.97, 7.168], [1.075, 6.336, 10.106], [8.745, 7.84, 10.727], [4.71, 5.647, 6.296], [8.777, 3.657, 10.26], [0.608, 2.029, 7.942], [0.932, 1.259, 5.432], [1.135, 0.718, 10.23], [3.703, 7.352, 7.974], [4.047, 4.903, 11.123], [5.804, 9.42, 7.236], [5.13, 2.575, 10.355], [0.084, 5.925, 11.369], [8.168, 1.87, 6.787], [10.484, 1.499, 9.34], [9.794, 10.191, 6.664], [7.994, 0.773, 12.699], [6.02, 0.143, 11.127], [2.83, 6.845, 12.545], [0.265, 6.257, 5.543], [1.03, 7.616, 7.616], [5.348, 8.243, 6.168], [2.071, 10.156, 7.086], [5.714, 8.797, 8.74], [7.937, 3.423, 7.16], [10.074, 2.695, 10.306], [8.584, 0.428, 7.41], [2.648, 1.325, 10.288], [4.016, 3.723, 10.046], [1.857, 6.006, 13.629], [6.418, 3.913, 6.983], [10.377, 4.962, 6.45], [2.784, 7.264, 5.558], [4.39, 7.418, 10.531], [9.938, 7.388, 11.769], [9.355, 5.081, 10.737], [8.006, 3.071, 14.074], [0.256, 6.779, 8.781], [5.126, 1.434, 11.505], [7.428, 7.031, 11.196], [2.973, 2.084, 6.862], [9.409, 7.598, 9.255], [0.846, 8.879, 5.216], [0.812, 5.214, 12.585], [8.918, 4.305, 6.205], [7.45, 2.329, 12.78], [3.881, 0.53, 24.03], [10.501, 7.527, 22.566], [6.367, 2.278, 22.266], [8.824, 5.753, 19.93], [6.365, 5.777, 22.273], [2.515, 3.97, 20.076], [7.737, 7.525, 20.18], [1.579, 3.07, 17.062], [2.186, 9.212, 18.377], [6.232, 0.391, 16.562], [1.116, 9.276, 22.274], [7.49, 5.775, 18.374], [1.114, 5.778, 22.279], [1.036, 7.545, 18.925], [2.256, 2.042, 18.08], [2.588, 2.278, 23.658], [6.271, 0.525, 18.719], [9.13, 4.026, 24.035], [9.09, 2.283, 22.07], [7.725, 0.533, 20.203], [10.263, 0.453, 20.461], [3.843, 2.285, 22.074], [7.478, 9.297, 18.413], [10.501, 4.027, 22.563], [3.676, 2.279, 19.907], [10.22, 9.297, 18.459], [0.985, 4.147, 18.838], [8.81, 2.292, 19.957], [6.366, 9.276, 22.271], [2.65, 5.058, 14.511], [10.239, 4.065, 20.425], [3.842, 9.275, 22.077], [3.879, 4.027, 24.032], [9.088, 5.776, 22.078], [2.587, 5.776, 23.663], [3.618, 9.289, 19.922], [5.01, 4.024, 20.367], [8.829, 9.282, 19.95], [2.587, 9.276, 23.661], [0.931, 0.493, 18.836], [9.13, 0.53, 24.025], [9.128, 7.527, 24.036], [7.836, 9.276, 23.659], [10.251, 7.529, 20.437], [10.504, 0.528, 22.558], [6.688, 4.026, 24.084], [3.838, 5.776, 22.076], [7.838, 2.278, 23.655], [3.878, 7.526, 24.031], [5.254, 0.528, 22.56], [6.691, 0.529, 24.084], [1.438, 4.026, 24.09], [3.662, 5.798, 19.909], [7.836, 5.776, 23.661], [4.997, 7.507, 20.377], [6.294, 4.045, 18.653], [1.441, 0.528, 24.084], [1.438, 7.529, 24.094], [6.688, 7.528, 24.087], [10.263, 2.208, 18.59], [4.989, 0.548, 20.392], [4.982, 2.276, 18.424], [5.25, 4.027, 22.559], [9.09, 9.273, 22.076], [6.311, 3.939, 16.474], [6.339, 7.711, 16.52], [1.116, 2.279, 22.271], [5.251, 7.525, 22.56], [7.709, 4.027, 20.161], [6.306, 7.528, 18.685], [4.982, 5.799, 18.404], [2.189, 5.874, 18.439], [7.14, 1.995, 15.712], [9.634, 7.993, 14.931], [3.588, 7.826, 16.081], [1.015, 7.159, 14.369], [10.078, 4.369, 15.621], [7.752, 9.457, 15.964], [7.49, 2.261, 18.348], [10.236, 5.789, 18.43], [2.471, 0.59, 20.111], [6.67, 5.83, 15.809], [4.965, 9.27, 18.467], [3.522, 0.994, 11.646], [3.799, 2.795, 15.438], [1.419, 9.664, 12.838]]}, "run_times": ["melt and quench of 2 cells with the learned potential PET-MAD, 64 runs (158 atoms): 2,548 to 8,130 s each on 4 vCPUs (AMD EPYC, Intel Xeon).", "r²SCAN relaxation, 119 runs (158 atoms): 164 to 1,508 s each on 16 vCPUs (AMD EPYC, Intel Xeon).", "HSE06 single point, 3 runs (158 atoms): 474 to 675 s each on 16 vCPUs (AMD EPYC)."]}